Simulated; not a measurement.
{"material": "amorphous Al₆₈Mg₂₃B₉ oxynitride with 9% N", "nominal_atomic_percent": {"Al": 29.24, "B": 3.87, "Mg": 9.89, "N": 5.13, "O": 51.87}, "how_its_cells_were_made": "The learned potential PET-MAD-S 1.6 cooled 6 melts of about 100 atoms (starting temperature 3200 to 3800 K) at 89 to 100 K/ps, with its pressure corrected to DFT's, to 45% of their starting temperature, and then to 300 K in a few ps. VASP, in r²SCAN+rVV10 without spin, then relaxed each glass's atoms and volume at 0 K. Springs kept the hot anions from pairing. So fast a quench leaves more disorder than a real glass has, and the composition may really crystallise or unmix.", "cell": "Number 2 of 6. One cell's values scatter about the glass's.", "atoms_in_the_cell": {"Al": 29, "B": 4, "Mg": 10, "N": 5, "O": 52}, "structure": {"method": "A learned potential's quench, last relaxed in r²SCAN+rVV10 by our DFT code.", "cubic_cell_side_angstrom": 10.412, "positions_angstrom": {"Al": [[3.92, 4.25, 0.29], [6.71, 8.18, 10.16], [7.12, 8.66, 4.3], [6.44, 8.57, 7.5], [1.14, 1.21, 5.85], [4.23, 8.81, 4.4], [6.67, 0.7, 0.68], [2.57, 5.43, 7.42], [8.29, 6.87, 1.93], [1.63, 8.72, 9.81], [7.23, 1.41, 3.95], [7.15, 4.69, 0.16], [3.31, 3.51, 2.7], [4.92, 0.7, 6.81], [5.23, 6.17, 8.91], [3.81, 0.93, 4.13], [5.0, 2.63, 8.9], [4.5, 9.89, 9.79], [0.68, 3.8, 0.94], [9.64, 9.57, 5.21], [0.22, 6.87, 3.57], [2.16, 3.44, 5.56], [2.78, 6.05, 4.55], [9.29, 9.57, 0.59], [8.21, 5.84, 7.79], [9.01, 3.11, 6.21], [8.99, 3.2, 9.31], [9.49, 8.57, 8.17], [9.97, 3.4, 3.91]], "B": [[2.41, 10.23, 7.89], [5.42, 8.72, 2.01], [0.46, 6.56, 0.97], [2.36, 6.28, 9.93]], "Mg": [[9.04, 1.73, 1.45], [5.48, 6.39, 5.97], [1.42, 0.44, 2.78], [8.06, 0.5, 8.14], [1.82, 2.55, 8.67], [10.22, 6.17, 6.03], [5.62, 5.7, 2.74], [5.14, 3.44, 5.28], [2.87, 8.09, 1.91], [7.88, 5.03, 4.32]], "N": [[0.37, 2.89, 5.53], [8.26, 2.85, 4.51], [3.22, 4.28, 4.35], [5.75, 9.46, 0.83], [1.65, 7.16, 0.45]], "O": [[1.72, 5.97, 5.97], [5.51, 1.15, 9.81], [4.76, 4.16, 1.85], [10.32, 9.03, 9.67], [3.73, 0.19, 8.17], [7.29, 1.19, 2.23], [6.62, 6.52, 7.66], [5.24, 8.36, 8.88], [2.77, 1.74, 5.39], [4.24, 10.13, 5.52], [1.91, 6.86, 3.27], [2.38, 3.72, 7.25], [9.42, 9.82, 6.95], [2.0, 8.96, 8.1], [0.01, 2.89, 2.3], [7.5, 5.3, 1.84], [9.95, 5.26, 3.99], [4.78, 7.5, 2.04], [6.42, 6.44, 10.25], [7.92, 3.0, 0.29], [1.7, 5.86, 8.85], [3.44, 2.91, 9.64], [0.57, 0.11, 4.65], [8.25, 0.42, 10.25], [3.71, 5.96, 10.1], [10.09, 7.28, 1.95], [8.67, 4.87, 6.38], [2.95, 9.52, 0.21], [10.26, 0.07, 1.69], [3.0, 1.78, 2.78], [6.0, 5.08, 4.64], [7.78, 8.69, 8.71], [8.13, 8.25, 0.87], [5.71, 9.19, 3.34], [1.52, 0.84, 7.56], [5.6, 4.21, 9.6], [8.08, 10.13, 4.48], [9.56, 6.95, 7.65], [2.34, 4.11, 1.3], [10.37, 5.36, 0.73], [7.69, 7.2, 3.53], [4.06, 7.17, 4.85], [3.09, 9.65, 3.31], [8.37, 4.86, 9.19], [6.4, 10.36, 7.3], [4.24, 5.86, 7.45], [6.39, 8.17, 5.78], [10.02, 7.87, 4.87], [0.25, 2.92, 9.86], [8.71, 2.35, 7.79], [5.48, 1.68, 4.39], [5.15, 2.44, 7.15]]}}, "density": {"method": "The volume that VASP's r²SCAN+rVV10 gave after the learned potential's quench.", "known_error": "It was 4% from the measured density (root mean square) in 45 oxide glasses and dense films.", "g_per_cm3": 2.9}, "thermal_conductivity": {"method": "Calculated by the harmonic theory of Allen and Feldman, in r²SCAN+rVV10 without spin, by our plane-wave PAW DFT code. That relaxed the cell's atoms again at its volume, to 0.003 eV/Å, and found its force constants by perturbation theory, at 500 eV and Γ. They were interpolated to 4×4×4 wavevectors, with the long-ranged forces of the Born charges. A mode's diffusivity sums its couplings to the others by the heat flux, and we gave that sum's delta function a Gaussian's standard deviation of 1.5 meV, which is four spacings of the lower half of the modes. The modes have Bose–Einstein statistics, and the structure is frozen at every temperature. Anharmonicity, the long free paths of sound waves, any electrons' heat and a film's interfaces are left out.", "known_error": "It usually reads low, and it failed its check on films. For about 55 bulk oxide glasses at room temperature, it gave a median 0.8 of the measured value, and 0.65 to 1.1 for eight in ten. About a quarter of those were measured as diffusivities, which we multiplied by our own heat capacities. For 19 oxide and nitride films the median was 0.8 too, but that range was 0.5 to 1.6, and it predicted the changes between one laboratory's films no better than assuming none. In–Zn and In–Ga–Zn oxides read 0.45 to 0.75, and no oxide of Hf or Zr could be checked. Other temperatures are nearly unchecked, and the cold values can be much lower still, as Si₃N₄'s was at 100 K.", "at_300_k_w_per_m_k": 1.35, "along_x_y_and_z_at_300_k_w_per_m_k": [1.36, 1.25, 1.45], "by_temperature_w_per_m_k": {"100 K": 0.555, "150 K": 0.857, "200 K": 1.08, "250 K": 1.24, "300 K": 1.35, "400 K": 1.5, "500 K": 1.58, "600 K": 1.63}}, "dielectric_response": {"method": "Perturbation theory in r²SCAN+rVV10 by our DFT code, on a shifted 2×2×2 mesh, with the ions' part from the harmonic modes at Γ. One soft mode can dominate that part in a cell.", "known_error": "These weren't themselves checked against measurements. In 356 oxide cells both constants were a median 2% above those of a method in VASP, whose static constant erred by about 25% against measured oxides. That one was 1.6 to 1.8 times too high for five of nine films with much La or Zr, and only 0.4 to 0.6 of the four highest measured constants, those of Nb₂O₅, SrTa₂O₆, LaLuO₃ and a bismuth borate.", "electronic_dielectric_constant": 2.81, "static_dielectric_constant": 7.94, "mean_born_charges_e": {"Al": 2.63, "B": 2.06, "Mg": 2.02, "N": -2.08, "O": -1.81}}, "run_times": ["r²SCAN+rVV10 relaxation, perturbation theory with a field and Allen–Feldman sums in our DFT code (100 atoms): 308 s on 16 vCPUs (AMD EPYC)."]}